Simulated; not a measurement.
{"formula": "Fe5Ni6Zn", "space_group": "Immm", "property": "Bader charges", "method": {"name": "r²SCAN, with Bader's analysis of the density", "program": "our DFT code", "known_error": "In our tests on over 100 crystals, our DFT code's and VASP's mean charges of an element differed by 0.01 e in the median, and by about 0.3 e at most, in perchlorates, where our DFT code's match a calculation with all the electrons."}, "notes": ["Sites are numbered by element in the order of the structure's list, and are given only where an element's atoms differ by 0.05 e or more.", "A Bader charge is not an oxidation state: in a salt it's usually smaller, and in an alloy it also counts how the atoms share the space.", "Our own script averages the atoms' charges, and gives any maximum of the density on a bond between two like atoms of a non-metal or metalloid to those atoms.", "Electrons between the atoms, as in an electride, count as an atom's unless the density has a maximum there.", "The remaining notes are on the crystal's structure and ground state.", "r²SCAN puts the magnetic metals Cr, Fe and Co too low in energy beside many of their compounds, so one that has been made can seem unstable, most of all where that element is among its competing phases.", "r²SCAN can give a metal moments that are too large, or that the real one lacks, and can choose the wrong order."], "structure": {"cell": {"a": 3.603, "b": 6.927, "c": 10.852}, "sites": [["Fe", "2a", 0, 0, 0], ["Fe", "4i", 0, 0, 0.3266], ["Fe", "4j", 0.5, 0, 0.1604], ["Ni", "4h", 0, 0.243, 0.5], ["Ni", "8l", 0, 0.2525, 0.1682], ["Zn", "2d", 0.5, 0, 0.5]], "relaxed_in": "r²SCAN", "starting_structure": "a calculated one from the Alexandria database"}, "values": {"mean_charges_e": {"Fe": 0.35, "Ni": -0.32, "Zn": 0.16}, "charges_of_unlike_sites_e": {"Fe1": 0.33, "Fe2": 0.38, "Fe3": 0.32}, "mean_basin_volumes_Å3": {"Fe": 10.7, "Ni": 11.8, "Zn": 11.0}}, "ground_state": {"method": "r²SCAN", "program": "our DFT code", "energy_above_hull_meV_per_atom": 25, "magnetic_order": "ferromagnetic"}, "run_times": {"this_property": ["Our DFT code, r²SCAN single point with Bader charges (12 atoms, 675 k-points, spin-polarised): 58 s on 16 vCPUs (AMD EPYC)."]}}